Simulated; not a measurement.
{"formula": "Bi2O2Se", "space_group": "I4/mmm", "property": "the gap and the moments in a hybrid functional", "method": {"name": "a hybrid functional, starting from the crystal as relaxed in r²SCAN", "program": "dft", "settings": {"hybrid": "r2SCANh"}, "run_in": "r²SCANh", "as_run": ["The DFT code calculated the crystal as relaxed in r²SCAN, with no atom moved, in r²SCANh, which has 10% exact exchange at every range, with the rest of exchange and correlation from r²SCAN."], "in_general": "Bands and any moments are made self-consistent in the hybrid from the ground state's magnetic order, with atoms held and without spin–orbit coupling. The less a crystal screens, the more exact exchange it needs. In our tests against 125 nonmagnetic solids' measured gaps, HSE06 was mostly nearer where PBE0 gave under 5 eV, which averaged 0.5 too wide. PBE0 was nearer above. Beyond 6.5 eV both fell short. The DFT code gives the levels and the moments, and our own scripts find the band edges among them.", "caveats": ["Spin–orbit coupling, which is left out, may narrow or close this gap. In our tests on 266 insulators with bismuth, pooled over methods from PBE and r²SCAN to hybrids and G₀W₀, it took 0.45 eV off the gap in the median, and up to 1.7."]}, "notes": ["The DFT code calculated the crystal as relaxed in r²SCAN, with no atom moved, in r²SCANh, which has 10% exact exchange at every range, with the rest of exchange and correlation from r²SCAN."], "structure": {"cell": {"a": 3.893, "c": 12.287}, "sites": [["Bi", "4e", 0, 0, 0.3524], ["O", "4d", 0, 0.5, 0.25], ["Se", "2a", 0, 0, 0]], "relaxed_in": "r²SCAN", "starting_structure": "a calculated one from the Materials Project"}, "values": {"band_gap_by_r²SCANh_in_eV": 1.28}, "notes_on_the_results": {"notes": ["Band gap (r²SCANh): 1.28 eV, indirect, from the zone-boundary point k = (0.5, 0, 0.5) to Γ. The least direct gap is 2.27 eV, at Γ. Spin–orbit coupling, which is left out, may narrow or close this gap. In our tests on 266 insulators with bismuth, pooled over methods from PBE and r²SCAN to hybrids and G₀W₀, it took 0.45 eV off the gap in the median, and up to 1.7. r²SCAN's own gap is 0.84 eV, and its least direct gap is 1.79 eV. Here k is in the reciprocal axes of the conventional cell."]}, "run_times": {"this_calculation": ["r²SCANh single point (5 atoms, 147 k-points): 13 s on 16 vCPUs (AMD EPYC).", "r²SCANh single point with band energies (5 atoms, 147 k-points, bands at 4 k-points): 41 s on 16 vCPUs (Intel Xeon).", "Together these used 14 vCPU-minutes."]}}